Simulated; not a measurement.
{"formula": "ZrTi2Ru", "space_group": "Immm", "property": "optical response and colour of a metal", "method": {"name": "r²SCAN", "program": "dft", "known_error": "In our tests on 21 metals, its reflectance near 633 nm missed the measured one by 4 percentage points in the median, but by 19 to 28 in copper, TiN and AuAl₂, and in an earlier test by 38 in VN."}, "notes": ["The spectrum is that of independent particles, without local fields or spin–orbit coupling. The free electrons' damping isn't calculated, but taken as 0.1 eV. The transitions between bands are smeared by 0.1 eV, and their lifetimes, which would smooth peaks and dips, are left out.", "A reflectance is a flat surface's at normal incidence, and the colour is that of its mirror reflection in daylight. They and ε are means over polarisations. The film is free-standing and has that mean ε, and the sunlight is AM1.5G. The sphere is far smaller than the wavelength, and a value for a range is a mean over photon energy. The dip is the lowest clear local minimum from 390 to 750 nm, and its place is only rough.", "The lowest plasmon is taken as the first energy at which ε₁ rises through zero with an ε₂ under 2, or under 5 if that zero is sharp. The strongest peak of energy loss can lie far higher. Over 8 eV ε₁ often grazes zero, so the plasmon can be many eV wide, and another zero could have counted. Its energy hasn't been tested against measurement."], "values": {"unscreened_plasma_energy_of_free_electrons_eV": 3.88, "least_unscreened_plasma_energy_over_polarisations_eV": 3.62, "polarisation_of_plasmon_and_onset": "along a", "lowest_plasmon_eV": 9.67, "interband_onset_eV": null, "reflectance_percent": {"450 nm": 55, "550 nm": 58, "633 nm": 59, "650 nm": 59}, "permittivity_at_633_nm": {"ε1": 1.5, "ε2": 28}, "dip_in_reflectance": {"wavelength_nm": 400, "reflectance_percent": 49}, "interband_ε2": {"0.5 eV": 50, "0.75 eV": 36, "1 eV": 32, "1.25 eV": 35, "1.5 eV": 33, "2 eV": 28, "3 eV": 17, "5 eV": 11}, "colour_CIELAB": {"L*": 81, "a*": -2, "b*": 2, "C*": 3}, "sunlight_absorbed_by_an_opaque_piece_percent": 41, "daylight_through_a_10_nm_film_percent": 16, "width_of_hyperbolic_range_eV": 0.0, "absorption_of_a_small_sphere_in_water_um2_per_um3": {"400 to 700 nm": 12, "700 to 1350 nm": 3.8}, "mean_interband_ε2_from_800_to_2500_nm": 36}, "structure": {"cell": {"a": 3.163, "b": 4.644, "c": 9.387}, "sites": [["Zr", "2a", 0, 0, 0], ["Ti", "4j", 0.5, 0, 0.2758], ["Ru", "2c", 0.5, 0.5, 0]], "relaxed_in": "r²SCAN", "starting_structure": "a calculated one from the Alexandria database"}, "ground_state": {"method": "r²SCAN", "program": "dft", "energy_above_hull_meV_per_atom": 49, "magnetic_order": "none"}, "notes_on_the_results": {"notes": ["The free electrons' plasma energy is 3.88 eV (4.3 along a, 3.7 along b and 3.6 along c). The plasmon is given for light polarised along a, where the crystal conducts best. That polarisation's ε₁ first rises through zero at 0.78 eV, but with an ε₂ of 34 that is too damped to count as a plasmon. The lowest zero that is sharp, or has little loss, is the plasmon at 9.67 eV.", "For light polarised along a, the ε₂ of the transitions between bands is already over 1 at 0.3 eV, the lowest energy that is looked at, so no onset is given. A clear window, in which it stays under 1 just above the plasmon, is looked for only where the plasmon lies under 5 eV.", "At 633 nm, by axis, ε is −0.66 + 31i along a, −1.6 + 25i along b and 6.8 + 29i along c. Depending on the polarisation, it reflects 61% along a, 59% along b and 57% along c, a contrast of 4 points.", "The absorption of a small sphere of it in water has no strong, clear peak between 0.5 and 5 eV, but rises to 44 μm² per μm³ by 5 eV. The sphere's plasmon needs ε₁ near −3.5 and a small ε₂.", "From 1.64 eV to 2.70 eV, ε₁ is negative for one polarisation and positive for another, and that is the widest of several such stretches. But to count as hyperbolic it has to be larger in size than ε₂ in both, and no such range is 0.05 eV wide. Within that stretch it comes nearest at 2.35 eV, where ε is −5.3 + 27i along a, −2.2 + 25i along b and 5.2 + 27i along c."]}, "run_times": {"this_property": ["r²SCAN single point with independent-particle optics (4 atoms, 960 k-points, 480-point k-mesh for the optics, 69 bands, k·p interpolation between the k-points): 33 s on 4 vCPUs (AMD EPYC)."]}}